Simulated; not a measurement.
{"formula": "MgZnGe2O6", "space_group": "C2/c", "property": "large polarons", "method": {"name": "r²SCAN, by Fröhlich's model and Feynman's solution of it, from the band masses, the Born charges and the vibrations at Γ", "program": "dft", "known_error": "In our tests on six simple semiconductors and halides, the electrons' coupling lay within 20% of the value that follows from measurements in five (listed by Devreese, arXiv:cond-mat/0004497) and was half of it in CuCl (whose measured phonon we took from memory), and holes, edges of d or f bands and compounds of Pb, Bi or Po weren't tested."}, "notes": ["Masses are in electron masses, at the polar phonons' energy from each band edge, and α is the Fröhlich coupling. The model leaves out short-range forces, which can trap a carrier whatever its α.", "Here k is in the reciprocal vectors of the cell that is given.", "The remaining notes are on the crystal's structure and ground state.", "The gap in r²SCAN is typically 20 to 30% too narrow, by our tests."], "caution": "Some of these results are doubtful; see the notes after them.", "structure": {"cell": {"a": 9.701, "b": 9.017, "c": 5.175, "beta": 102.51}, "sites": [["Mg", "4e", 0, 0.0931, 0.25], ["Zn", "4e", 0, 0.7343, 0.25], ["Ge", "8f", 0.1998, 0.4067, 0.2802], ["O", "8f", 0.1164, 0.0873, 0.6323], ["O", "8f", 0.1168, 0.2551, 0.1152], ["O", "8f", 0.1401, 0.4327, 0.5823]], "relaxed_in": "r²SCAN", "starting_structure": "a calculated one from the Alexandria database"}, "values": {"electron_frohlich_coupling": 1.61, "electron_polaron_binding_meV": 107, "electron_polaron_mass_m_e": 0.45, "hole_frohlich_coupling": null, "hole_polaron_binding_meV": null, "hole_polaron_mass_m_e": null, "mean_longitudinal_polar_phonon_meV": 65}, "ground_state": {"method": "r²SCAN", "program": "dft", "energy_above_hull_meV_per_atom": 20, "magnetic_order": "none"}, "notes_on_the_results": {"notes": ["ε∞ is 3.43 and ε₀ is 9.47, and 1/ε∞ − 1/ε₀, as a mean over directions, is 0.185. The longitudinal polar modes that screen most lie between 27 and 108 meV. One mean stands for them only roughly.", "Electrons, at Γ: the conductivity mass is 0.34, and α uses ⟨√m⟩² = 0.34. Summed over the polar modes, α is 1.61, and with a mean phonon of 65 meV the length √(ħ/2mω) is 13.2 Å. The polaron is bound by 107 meV, and its mass is 0.45.", "Holes, at the zone-boundary point k = (1, 0, 0): the conductivity mass is 2.9, and α uses ⟨√m⟩² = 4.8. Summed over the polar modes, α is 5.85, and with a mean phonon of 66 meV the length √(ħ/2mω) is 3.5 Å. The polaron is bound by 432 meV, and its mass is 140. With the band's anisotropy, the coupling is taken to add to the polaron's mass as α = 8.56 would in a round band. By direction and band, the masses run from about 1.4 to 17 or more, so one mass stands for them only roughly. The polaron's binding and mass are unsure, since so strongly coupled a carrier may well trap itself and hop, which a large polaron's model doesn't describe. None of these numbers for the holes counts as a value, since in r²SCAN another valley at a point near k = (0.72, 0, −0.46), or a flat stretch of the band, lies within 0.05 eV of their edge, and the model leaves that out."]}, "run_times": {"this_property": ["r²SCAN DFPT Γ-point phonons, permittivity and Born charges with their ground state (20 atoms, 48 k-points, further k-points of its own for the field's response): 42 s on 16 vCPUs (AMD EPYC).", "r²SCAN single point with band energies, 2 runs (20 atoms, 48 k-points, bands at 105 k-points): 11 to 12 s each on 16 vCPUs (AMD EPYC).", "r²SCAN single point with band energies, 3 runs (20 atoms, 48 k-points): from 10 s to 11 s (both of those: bands at 15 k-points) on 4 vCPUs (AMD EPYC), summing to 32 s.", "Together these used 19 vCPU-minutes."]}}